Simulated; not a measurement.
{"material": "amorphous SiO₂/largely crystalline HfO₂ with an oxide layer of 75% Ta and 25% Be", "family": "dipole layers between amorphous silica and largely crystalline hafnia", "design": {"dopant": "Ta", "codopant": "Be", "share": 25}, "added_cations_1e14_per_cm2": {"Be": 1.81, "Ta": 5.44}, "method": "Learned potentials made this structure. NEP89 quenched the two films, and PET-MAD relaxed them, and then, with every mass set to 25 u, melted the middle of the stack at 5000 K, held it at 3200 K for 4.5 ps, cooled it to 1400 K in 9 ps and then to 100 K, and relaxed it. r²SCAN at 500 eV (PAW, Γ point, dipole correction) then relaxed it for up to 12 steps, towards 0.12 eV/Å. Atoms tagged 0 stayed where the potentials put them, and those tagged 2 moved as one body. The undoped stacks' and crystalline oxides' values were calculated beforehand in the DFT code, with the same PAW files. A threshold shift is the vacuum step of a blank, which is the same stack with a layer of HfO₂, less this stack's.", "check_against_measurements": "This method missed its check: for six elements, differences between mean shifts were 0.32 V off, where 0.25 was allowed and predicting no change gives 0.44. That supports a large change's direction, and not its size. The other quantities are unchecked. No measured shift was compared for Be.", "limits": "There is no silicon channel, gate metal or fixed charge, and the layer was put at the interface by hand. The potentials have no explicit long-range electrostatics. PET-MAD's energies favour large dipoles more than r²SCAN's do, so it probably exaggerates differences between layers. The slab's free faces can set its gap. The melt's height is fixed by an assumed volume for each oxide, which the added thickness mostly repeats.", "note": "This is one small glass. Its step scatters from glass to glass by 0.6 to 1.2 V, depending on the layer, so only the mean of many is a prediction. A state's shares are as the DFT code divides it among the atoms, and another division would give other shares.", "zero_of_the_shifts": "The blank only adds HfO₂ to HfO₂, which should shift nothing, yet its vacuum step lies 0.26 ± 0.05 V from that of the stack with no layer, for an unknown cause. So the zero of these shifts is unsure by about that much, and those from the blank were mostly more negative than the measured ones. This layer's mean shift is negative from the blank and positive from the stack with no layer, so the calculation doesn't show which way it moves a threshold.", "threshold_shift_of_all_cells_V": {"mean": -0.051, "standard_error": 0.069, "cells": 128, "mean_from_the_stack_with_no_layer": 0.214}, "r2SCAN": {"vacuum_step_hafnia_less_silica_eV": -0.958, "slab_gap_eV": 3.954, "highest_filled_state_shares": {"Si": 0.0, "O": 0.95, "Hf": 0.05, "Ta": 0.0, "Be": 0.0}, "lowest_empty_state_shares": {"Si": 0.01, "O": 0.37, "Hf": 0.01, "Ta": 0.6, "Be": 0.01}, "threshold_shift_V": -0.975, "largest_force_left_eV_per_angstrom": 0.098, "dopants": {"Be": {"effective_coordination_number": 3.79, "oxygen_bond_angstrom": 1.64, "share_of_its_oxygens_on_Si": 0.0, "share_of_its_oxygens_on_Hf": 0.62}, "Ta": {"effective_coordination_number": 4.43, "oxygen_bond_angstrom": 1.895, "share_of_its_oxygens_on_Si": 0.29, "share_of_its_oxygens_on_Hf": 0.29}}, "Si_O_Si_bridges": 45, "oxygens_on_one_Si": 6, "O_O_bonds": 0}, "structure_from_the_learned_potentials": {"cell_angstrom": [10.5, 10.5, 29.0], "elements": "Si O O O O Si Si O O O Si O Si O O Si Si O Si Si O O O O O O O Si O O Si O O O O O O O Si O Si Si O O Si O Si O O O O Si O O O O Si O O O Si O O Si O O Si O O Si Si Si O Hf Hf O O O O O O O O Hf O Hf O O O O O Hf O Hf O Hf O O O O O Hf Hf O O Hf Hf O O O O O Hf Hf O O O O Hf Hf O O O O Hf Hf O O O O Hf Hf O O Hf Hf O Hf Hf O O O Hf O Ta O O O O Be O O O O Ta Ta O O Ta O O Ta Be O O O Ta O O", "tags": "0000010110110111001010101011001011000011011001010110110111100001101001002212221211111122212121211221211122121112221111221221121112222221122122111111111111111111111111111", "positions_angstrom": [[2.89, 8.423, 5.682], [7.888, 6.806, 6.031], [8.286, 2.009, 7.009], [9.665, 8.575, 5.534], [4.387, 8.602, 5.107], [8.057, 3.028, 14.278], [6.776, 9.222, 8.564], [4.17, 3.512, 9.59], [1.395, 5.433, 13.084], [8.072, 8.752, 7.7], [10.437, 9.319, 11.919], [0.072, 5.528, 10.574], [1.938, 3.24, 6.75], [7.274, 0.072, 9.316], [3.492, 3.773, 18.156], [9.102, 5.304, 9.836], [1.843, 8.073, 8.224], [3.144, 2.26, 6.27], [8.151, 7.272, 11.884], [1.388, 6.0, 6.224], [6.0, 2.067, 10.441], [4.971, 0.527, 5.517], [8.658, 10.057, 16.149], [1.742, 9.541, 5.325], [8.588, 3.799, 10.209], [8.966, 5.626, 8.219], [8.068, 6.242, 10.656], [8.987, 2.763, 11.394], [0.643, 9.047, 7.682], [0.4, 2.81, 6.445], [0.541, 1.233, 9.984], [2.182, 4.626, 5.987], [4.083, 8.513, 11.558], [8.777, 3.422, 12.865], [7.006, 9.18, 5.272], [5.868, 2.868, 5.962], [1.496, 6.551, 7.756], [10.315, 5.756, 5.927], [2.577, 8.035, 11.199], [6.089, 8.327, 9.735], [8.16, 8.385, 6.106], [6.889, 0.772, 10.719], [8.194, 1.342, 11.46], [10.125, 0.452, 6.055], [8.85, 5.644, 6.595], [2.149, 1.543, 9.914], [0.329, 9.528, 6.145], [2.164, 8.501, 9.714], [4.987, 1.571, 8.021], [10.486, 2.364, 11.004], [2.56, 6.438, 11.096], [9.874, 1.693, 7.026], [0.212, 10.344, 10.718], [6.06, 10.222, 11.627], [2.157, 7.042, 5.247], [9.231, 8.374, 11.395], [5.663, 8.678, 11.275], [2.102, 3.92, 11.021], [1.384, 8.584, 12.183], [5.635, 9.435, 7.437], [4.702, 1.822, 6.428], [6.578, 3.609, 8.323], [3.113, 8.473, 7.3], [1.456, 5.315, 11.459], [3.598, 10.398, 15.306], [1.97, 3.516, 8.334], [2.62, 3.108, 9.746], [10.328, 1.296, 8.511], [8.047, 4.34, 6.131], [5.458, 2.714, 9.083], [7.188, 3.207, 6.853], [5.518, 9.542, 5.824], [3.464, 2.136, 22.065], [10.463, 0.665, 23.458], [1.604, 7.492, 18.534], [6.959, 2.135, 22.07], [5.208, 4.623, 23.835], [5.214, 7.064, 23.886], [5.171, 8.782, 20.075], [5.215, 9.872, 23.831], [7.073, 1.021, 18.041], [5.248, 6.035, 20.043], [8.644, 8.766, 20.178], [3.428, 10.221, 19.713], [3.461, 1.231, 18.323], [10.445, 4.936, 19.749], [10.46, 4.663, 21.878], [10.458, 7.387, 22.073], [10.468, 9.914, 21.874], [8.696, 0.827, 20.027], [1.716, 9.869, 23.829], [5.304, 7.481, 18.49], [3.46, 4.664, 21.88], [3.471, 5.018, 19.776], [10.461, 2.138, 22.072], [6.971, 4.943, 19.764], [1.769, 8.775, 20.186], [3.461, 7.384, 22.075], [8.709, 4.623, 23.834], [0.177, 5.639, 15.352], [6.965, 7.382, 22.067], [1.644, 2.275, 18.55], [8.747, 7.502, 18.453], [6.947, 6.38, 18.257], [1.715, 1.811, 23.882], [3.464, 0.665, 23.456], [5.253, 2.301, 18.541], [8.707, 7.067, 23.893], [8.906, 1.999, 15.173], [7.012, 3.525, 18.306], [8.722, 3.514, 20.246], [3.467, 9.909, 21.875], [6.962, 5.917, 23.462], [8.71, 3.253, 22.36], [5.17, 3.508, 20.184], [10.44, 6.318, 18.205], [2.098, 2.56, 16.392], [3.11, 4.824, 15.556], [6.96, 0.667, 23.461], [8.711, 8.503, 22.358], [3.151, 9.074, 17.946], [1.709, 4.619, 23.834], [8.715, 9.876, 23.826], [3.49, 6.542, 18.373], [8.741, 2.299, 18.616], [1.71, 8.5, 22.358], [5.282, 0.795, 19.935], [10.439, 1.11, 18.205], [10.402, 3.569, 18.266], [5.209, 1.816, 23.888], [5.21, 3.255, 22.36], [5.214, 8.501, 22.359], [1.705, 7.062, 23.888], [6.962, 9.913, 21.877], [10.456, 5.915, 23.463], [6.994, 10.174, 19.749], [1.738, 3.512, 20.178], [1.712, 3.253, 22.358], [3.458, 5.915, 23.465], [6.636, 7.769, 12.199], [8.709, 1.816, 23.887], [6.962, 4.66, 21.879], [10.449, 10.176, 19.738], [7.922, 4.421, 15.13], [2.03, 6.068, 14.824], [8.711, 6.052, 19.972], [1.86, 7.389, 16.389], [6.58, 2.395, 14.028], [4.988, 7.864, 16.425], [7.234, 10.202, 16.898], [9.843, 9.842, 13.352], [8.528, 7.222, 16.316], [0.678, 1.634, 13.949], [3.137, 7.542, 14.335], [3.402, 8.602, 16.005], [2.146, 1.343, 14.978], [8.695, 6.693, 13.311], [1.675, 6.04, 20.014], [5.237, 1.456, 14.992], [7.02, 8.986, 18.073], [4.842, 2.62, 16.376], [8.921, 6.025, 15.05], [3.4, 3.624, 16.573], [1.68, 0.793, 20.005], [6.159, 0.098, 15.773], [3.647, 1.916, 13.935], [9.845, 0.296, 14.988], [10.434, 8.804, 18.299], [1.028, 10.373, 15.75]]}, "structure_after_r2SCAN": {"cell_angstrom": [10.5, 10.5, 29.0], "elements": "Si O O O O Si Si O O O Si O Si O O Si Si O Si Si O O O O O O O Si O O Si O O O O O O O Si O Si Si O O Si O Si O O O O Si O O O O Si O O O Si O O Si O O Si O O Si Si Si O Hf Hf O O O O O O O O Hf O Hf O O O O O Hf O Hf O Hf O O O O O Hf Hf O O Hf Hf O O O O O Hf Hf O O O O Hf Hf O O O O Hf Hf O O O O Hf Hf O O Hf Hf O Hf Hf O O O Hf O Ta O O O O Be O O O O Ta Ta O O Ta O O Ta Be O O O Ta O O", "tags": "0000010110110111001010101011001011000011011001010110110111100001101001002212221211111122212121211221211122121112221111221221121112222221122122111111111111111111111111111", "positions_angstrom": [[2.89, 8.423, 5.682], [7.888, 6.806, 6.031], [8.286, 2.009, 7.009], [9.665, 8.575, 5.534], [4.387, 8.602, 5.107], [8.082, 2.852, 14.174], [6.776, 9.222, 8.564], [4.173, 3.491, 9.582], [1.275, 5.386, 12.925], [8.072, 8.752, 7.7], [10.424, 9.2, 11.813], [0.068, 5.501, 10.46], [1.938, 3.24, 6.75], [7.261, 0.07, 9.31], [3.485, 3.537, 17.83], [9.088, 5.234, 9.799], [1.843, 8.073, 8.224], [3.144, 2.26, 6.27], [8.165, 7.174, 11.802], [1.388, 6.0, 6.224], [6.005, 2.053, 10.446], [4.971, 0.527, 5.517], [8.653, 9.807, 15.947], [1.742, 9.541, 5.325], [8.653, 3.701, 10.146], [8.966, 5.626, 8.219], [8.0, 6.113, 10.609], [9.047, 2.687, 11.352], [0.643, 9.047, 7.682], [0.4, 2.81, 6.445], [0.576, 1.162, 9.955], [2.182, 4.626, 5.987], [4.104, 8.448, 11.552], [8.86, 3.356, 12.819], [7.006, 9.18, 5.272], [5.868, 2.868, 5.962], [1.496, 6.551, 7.756], [10.315, 5.756, 5.927], [2.601, 7.972, 11.17], [6.095, 8.317, 9.725], [8.16, 8.385, 6.106], [6.89, 0.753, 10.722], [8.224, 1.286, 11.427], [10.125, 0.452, 6.055], [8.85, 5.644, 6.595], [2.184, 1.48, 9.858], [0.329, 9.528, 6.145], [2.203, 8.501, 9.7], [4.987, 1.571, 8.021], [10.546, 2.274, 10.998], [2.564, 6.382, 10.986], [9.874, 1.693, 7.026], [0.222, 10.258, 10.644], [6.054, 10.199, 11.629], [2.157, 7.042, 5.247], [9.253, 8.238, 11.233], [5.682, 8.643, 11.272], [2.091, 3.862, 10.982], [1.377, 8.498, 12.126], [5.635, 9.435, 7.437], [4.702, 1.822, 6.428], [6.578, 3.609, 8.323], [3.113, 8.473, 7.3], [1.439, 5.274, 11.332], [3.652, 10.187, 14.997], [1.97, 3.516, 8.334], [2.631, 3.055, 9.72], [10.328, 1.296, 8.511], [8.047, 4.34, 6.131], [5.469, 2.705, 9.088], [7.188, 3.207, 6.853], [5.518, 9.542, 5.824], [3.406, 1.912, 21.735], [10.405, 0.441, 23.128], [1.558, 7.265, 18.261], [6.901, 1.911, 21.74], [5.15, 4.399, 23.505], [5.156, 6.84, 23.556], [5.118, 8.563, 19.759], [5.157, 9.648, 23.501], [7.005, 0.778, 17.71], [5.2, 5.814, 19.727], [8.581, 8.553, 19.86], [3.381, 10.006, 19.403], [3.416, 0.995, 18.002], [10.4, 4.693, 19.431], [10.402, 4.439, 21.548], [10.4, 7.163, 21.743], [10.41, 9.69, 21.544], [8.649, 0.612, 19.673], [1.658, 9.646, 23.499], [5.259, 7.249, 18.187], [3.402, 4.44, 21.55], [3.427, 4.788, 19.454], [10.403, 1.914, 21.742], [6.922, 4.706, 19.441], [1.72, 8.568, 19.872], [3.403, 7.16, 21.746], [8.651, 4.399, 23.504], [0.18, 5.33, 15.223], [6.908, 7.159, 21.737], [1.596, 2.044, 18.209], [8.7, 7.266, 18.186], [6.903, 6.142, 17.945], [1.657, 1.587, 23.552], [3.406, 0.441, 23.126], [5.203, 2.071, 18.224], [8.649, 6.843, 23.563], [8.931, 1.808, 15.061], [6.958, 3.287, 17.982], [8.674, 3.282, 19.9], [3.409, 9.685, 21.545], [6.904, 5.693, 23.132], [8.652, 3.029, 22.03], [5.119, 3.288, 19.86], [10.395, 6.09, 17.926], [2.104, 2.337, 16.061], [3.133, 4.597, 15.28], [6.902, 0.443, 23.131], [8.653, 8.279, 22.028], [3.115, 8.853, 17.657], [1.651, 4.395, 23.504], [8.657, 9.652, 23.496], [3.438, 6.309, 18.063], [8.688, 2.072, 18.26], [1.653, 8.276, 22.028], [5.234, 0.583, 19.626], [10.394, 0.867, 17.821], [10.353, 3.335, 17.93], [5.151, 1.592, 23.558], [5.152, 3.031, 22.03], [5.156, 8.277, 22.029], [1.647, 6.838, 23.558], [6.904, 9.689, 21.547], [10.398, 5.691, 23.134], [6.936, 9.954, 19.433], [1.692, 3.287, 19.83], [1.654, 3.029, 22.028], [3.4, 5.691, 23.135], [6.686, 7.742, 12.168], [8.651, 1.592, 23.557], [6.904, 4.437, 21.549], [10.396, 9.963, 19.408], [7.88, 4.215, 15.048], [2.001, 5.857, 14.659], [8.659, 5.819, 19.679], [1.804, 7.204, 16.127], [6.644, 2.209, 13.78], [4.944, 7.665, 16.131], [7.184, 9.964, 16.613], [9.766, 9.667, 13.229], [8.53, 7.015, 16.072], [0.66, 1.406, 13.715], [3.099, 7.325, 14.088], [3.37, 8.418, 15.716], [2.183, 1.124, 14.65], [8.763, 6.524, 13.159], [1.631, 5.812, 19.719], [5.265, 1.209, 14.648], [6.95, 8.751, 17.765], [4.834, 2.344, 16.041], [8.941, 5.774, 14.872], [3.4, 3.379, 16.261], [1.616, 0.582, 19.66], [6.202, -0.145, 15.409], [3.678, 1.642, 13.562], [9.872, 0.092, 14.875], [10.388, 8.571, 18.002], [1.123, 10.136, 15.484]]}, "run_times": ["melt and quench of 2 cells with the learned potential PET-MAD, 64 runs (169 atoms): 2,091 to 5,476 s each on 4 vCPUs (AMD EPYC, Intel Xeon).", "r²SCAN relaxation, 128 runs (169 atoms): 141 to 1,250 s each on 16 vCPUs (AMD EPYC, Intel Xeon).", "HSE06 single point, 4 runs (169 atoms): 439 to 1,078 s each on 16 vCPUs (AMD EPYC, Intel Xeon)."]}